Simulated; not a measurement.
{"formula": "CsAgUTe3", "space_group": "Cmcm", "property": "surface energy and band edges", "of": {"face": "(0 4 1)", "terminations": ["Cs, with Te at 1.17 Å, Te at 2.77 Å, U at 2.96 Å and Ag at 3.31 Å beneath it as cut", "Te, with Ag at 0.54 Å, Cs at 1.14 Å, UTe2 at 2.15 Å, Te at 2.30 Å and Ag at 3.76 Å beneath it as cut"]}, "method": {"name": "r²SCAN+rVV10 on a slab", "program": "dft"}, "notes": ["The cut isn't flat, but goes round some atoms.", "The cut breaks 13.7 Cs–Te (3.80 to 3.97 Å), 0.9 Ag–Te (2.77 Å) and 0.9 U–Te (3.07 Å) bonds per nm², for the two new faces together.", "The slab's two sides differ, so its energy and stress are their means, and any pair of numbers is in the order of the terminations.", "The slab is bare and stoichiometric. A learned potential (PET-OMat) chose its cut.", "The values leave out spin–orbit coupling.", "The remaining notes are on the crystal's structure and ground state.", "A partly filled 5f shell has several states in r²SCAN, and a calculation can end in one that is up to 0.1 eV per atom above the lowest, with another gap and another ranking of the magnetic orders.", "The ground state's moments on uranium are the spins alone, without the orbital moments that spin–orbit coupling brings. The real moments on uranium, and their order, may be quite different, or they may vanish.", "With moments on an open 5f shell, the gap in r²SCAN+rVV10 was typically one to two thirds of HSE06's in our tests, both without spin–orbit coupling, which may narrow them.", "With spin–orbit coupling a gap in r²SCAN+rVV10 is usually too narrow, so it needn't be nearer the real one than the gap without.", "r²SCAN+rVV10 can choose the wrong magnetic order, or give one to a crystal that really has none."], "caution": "Some of these results are doubtful; see the notes after them.", "values": {"mean_surface_energy_J_per_m2": null, "ionisation_energy_eV": null, "electron_affinity_eV": null}, "structure": {"cell": {"a": 4.455, "b": 16.588, "c": 11.584}, "sites": [["Cs", "4c", 0, 0.2522, 0.25], ["Ag", "4c", 0, 0.5405, 0.25], ["U", "4a", 0, 0, 0], ["Te", "4c", 0, 0.938, 0.25], ["Te", "8f", 0, 0.3738, 0.5452]], "relaxed_in": "r²SCAN+rVV10", "starting_structure": "a calculated one from the Open Quantum Materials Database", "slab": {"atoms": 120, "thickness_A": 19.5, "surface_cell": {"a": 8.91, "b": 24.71, "gamma": 95.2}}}, "ground_state": {"method": "r²SCAN+rVV10", "program": "dft", "energy_above_hull_meV_per_atom": 0, "magnetic_order": "antiferromagnetic"}, "notes_on_the_results": {"notes": ["As cut, the slab seems to have an electric field inside, from a polar cut or from charge that passes between its sides, and it wasn't relaxed. Another termination of this face needn't have one. Such a field tilts a slab's levels, and makes its energy depend on its thickness. So its figures are unreliable, and none is given as a value.", "The remaining notes are on the crystal's structure and ground state.", "The ground state's band edges weren't searched for again with spin–orbit coupling, so its gap with that may be too wide."], "on_the_method": {"known_error": "None applies, since it gives no value."}}, "run_times": {"this_property": ["The learned potential PET-OMat, first guess at the structure, which DFT may not use (24 atoms): 12 s on 4 vCPUs (AMD EPYC).", "The learned potential PET-OMat, screening and relaxations of candidate slabs, 5 runs: from 64 s (at most 96 atoms, 1 face) to 5.8 min (at most 96 atoms, 13 faces) on 16 vCPUs (AMD EPYC), summing to 14 min.", "r²SCAN+rVV10 relaxation in a fixed cell, 3 runs (6 k-points, spin-polarised, cell with vacuum): from 4.2 min (48 atoms, 5 steps) to 12 min (72 atoms, 5 steps) on 16 vCPUs (AMD EPYC), summing to 22 min.", "r²SCAN+rVV10 relaxation in a fixed cell, 3 runs (72 atoms, spin-polarised, cell with vacuum): from 10 min (3 k-points, 6 steps) to 29 min (10 k-points, 4 steps) on 32 vCPUs, summing to 52 min.", "r²SCAN+rVV10 single point, 9 runs (spin-polarised): from 53 s (24 atoms, 40 k-points) to 29 min (72 atoms, 21 k-points, cell with vacuum) on 16 vCPUs (AMD EPYC), summing to 73 min.", "r²SCAN+rVV10 single point, 6 runs (spin-polarised): from 13 min (24 atoms, 357 k-points) to 79 min (120 atoms, 21 k-points, cell with vacuum) on 32 vCPUs, summing to 3.7 h.", "r²SCAN+rVV10 single point with band energies, 3 runs (spin-polarised): from 32 s (24 atoms, 8 k-points, bands at 1 k-point) to 18 min (72 atoms, 12 k-points, bands at 14 k-points, cell with vacuum) on 16 vCPUs (AMD EPYC), summing to 19 min.", "HSE06 single point with band energies, 2 runs (24 atoms, 8 k-points, bands at 1 k-point, spin-polarised): 27 to 39 min each on 32 vCPUs (AMD EPYC).", "PBEsol+U single point, 2 runs (24 atoms, 4 k-points, spin-polarised): 45 s to 6.2 min each on 4 vCPUs (AMD EPYC).", "PBEsol+U search for the lowest filling of the orbitals (24 atoms, 4 k-points, spin-polarised, light settings): 9.8 min on 4 vCPUs (AMD EPYC).", "HSE06 single point, with its SCF unconverged, 2 runs (48 atoms, 4 k-points, spin-polarised, cell with vacuum): 17 to 50 min each on 32 vCPUs.", "Together these used 253 vCPU-hours.", "These runs were for 5 cuts of its faces together."]}}